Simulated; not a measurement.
{"formula": "ScF3", "space_group": "Pm-3m", "property": "dielectric response", "method": {"name": "r²SCAN perturbation theory, at 0 K", "program": "dft", "known_error": "In our tests against measurements, in r²SCAN, electronic permittivities under 5, in transition metals' compounds, were typically 10% off (4 crystals), and static ones under 20 were 4% off (85, mostly measured at room temperature)."}, "notes": ["The indices and the reflectance, at normal incidence, hold well below the gap and above the vibrations, and the polarisability is by Clausius and Mossotti's relation.", "Tensors have x along a and y in the plane of a and b, and a Born tensor is that of the atom at its site's listed position, with a row for each direction of the field.", "The listed frequencies are harmonic, at Γ and transverse, with each degenerate set given once. Stability away from Γ wasn't calculated.", "The remaining notes are on the crystal's structure and ground state.", "The gap of a halide in r²SCAN is typically 25 to 35% too narrow, by our tests."], "structure": {"cell": {"a": 4.03}, "sites": [["Sc", "1a", 0, 0, 0], ["F", "3d", 0.5, 0, 0]], "relaxed_in": "r²SCAN", "starting_structure": "a measured one from the Crystallography Open Database"}, "values": {"static_permittivity": 7.41, "electronic_permittivity": 2.12, "ionic_permittivity": 5.29, "refractive_index": 1.46, "principal_refractive_indices": [1.457, 1.457, 1.457], "birefringence": 0.0, "reflectance_below_the_gap": 0.035, "electronic_polarisability_Å3_per_formula_unit": 4.25, "static_permittivity_tensor": [[7.41, 0, 0], [0, 7.41, 0], [0, 0, 7.41]], "electronic_permittivity_tensor": [[2.12, 0, 0], [0, 2.12, 0], [0, 0, 2.12]], "born_charges_e": [{"site": "Sc", "mean": 3.9}, {"site": "F", "mean": -1.3, "tensor": [[-2.58, 0, 0], [0, -0.66, 0], [0, 0, -0.66]]}], "infrared_active_frequencies_cm-1": [198, 468], "permittivity_that_each_adds": [3.37, 1.92], "other_optical_frequencies_cm-1": [134], "highest_polar_longitudinal_frequency_cm-1": 672}, "measured": ["The measured highest infrared-active phonon that isn't an LO mode is 520 cm⁻¹, by infrared absorption (Piskunov et al., Physical Review B, 2016).", "The measured refractive index is 1.4, for light of 589 nm, by refractometry, on a single crystal (Karimov et al., Crystals, 2019).", "A measured frequency includes anharmonicity, which a harmonic one leaves out, and a mode that the measurement doesn't see can lie higher.", "An index that is measured with visible or near-infrared light lies above its long-wavelength limit, and the more so the nearer the light is to the gap.", "Measured: refractive index 1.401 (at 589 nm, only one index listed)."], "ground_state": {"method": "r²SCAN", "program": "dft", "energy_above_hull_meV_per_atom": 0, "magnetic_order": "none"}, "notes_on_the_results": {"notes": ["Of the 5.29 that the ions add to the mean permittivity, 3.37 comes from the vibration at 198 cm⁻¹ (kinetic energy 63% F and 37% Sc) and 1.92 from that at 468 cm⁻¹ (81% F and 19% Sc). The polar vibrations' mean frequency, weighted by what each adds and taken over inverse squares, is 237 cm⁻¹.", "The lowest optical vibration's kinetic energy is 100% F, and the highest one's 81% F and 19% Sc.", "The structure's symmetry forbids piezoelectricity."]}, "run_times": {"this_property": ["r²SCAN DFPT Γ-point phonons, permittivity and Born charges with their ground state (4 atoms, 128 k-points, 128-point k-mesh for the density and further k-points of its own for the field's response): 10 s on 4 vCPUs (AMD EPYC)."]}}